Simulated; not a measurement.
{"formula": "Rb2IrF6", "space_group": "P-3m1", "property": "magnetocrystalline anisotropy and orbital moments", "method": {"name": "r²SCAN with spin–orbit coupling", "program": "dft", "known_error": "Our tests hardly cover such a crystal, and so don't give its error."}, "notes": ["In the calculated order, spins are opposed in all of the Ir–Ir pairs at 4.77 Å and in none at 5.95 Å. The real crystal's pattern can be another.", "With 4d and 5d ions we have set three insulators against measurements, whose sizes are uncertain by a factor of two or three. For SrRu₂O₆ and NaOsO₃ r²SCAN gave the measured easy axis, but a smaller size, by up to about five times, or fifteen with canting left out. For (NH₄)₂ReF₆, with rubidium standing in for its ammonium, it gave about twice the size that a powder's susceptibility suggests, and the other sign.", "The finest k-mesh has 240 points, with a smearing of 0.05 eV.", "The anisotropy is for 0 K, and includes the dipolar energy.", "The remaining notes are on the crystal's structure and ground state.", "With spin–orbit coupling a gap in r²SCAN is usually too narrow, so it needn't be nearer the real one than the gap without.", "The magnetic orders were compared without spin–orbit coupling, which is strong on Ir, and can change which is lowest.", "r²SCAN can choose the wrong magnetic order, or give one to a crystal that really has none."], "caution": "Some of these results are doubtful; see the notes after them.", "structure": {"cell": {"a": 5.952, "c": 4.767}, "sites": [["Rb", "2d", "1/3", "2/3", 0.2887], ["Ir", "1a", 0, 0, 0], ["F", "6i", 0.1581, 0.8419, 0.7756]], "relaxed_in": "r²SCAN", "starting_structure": "a measured one from the Crystallography Open Database"}, "values": {"anisotropy_constant_MJ_per_m3": -16.5, "anisotropy_energy_meV_per_magnetic_atom": -15, "easy_plane_at_right_angles_to": "c", "direction_is_clear_of_the_known_error": null}, "ground_state": {"method": "r²SCAN", "program": "dft", "energy_above_hull_meV_per_atom": 0, "magnetic_order": "antiferromagnetic"}, "notes_on_the_results": {"notes": ["These values may be far off, even in sign, since it is an insulator whose Ir has 3 of one spin's d orbitals, and 2 of the other's, over 80% full.", "The anisotropy is from self-consistent runs with spin–orbit coupling, since second variation fails for it. In r²SCAN, without the coupling, the spin moments within atomic spheres are Ir ±0.52, F ±0.04 μB. Without spin–orbit coupling, and on a rough k-mesh, the gap is about 0.6 eV. With the coupling, the narrowest in the self-consistent runs is 0.40 eV.", "The spins come out lying in the plane at right angles to c. Along c they cost 15.07 meV per magnetic atom more, so K = −16.51 MJ/m³.", "No orbital moments are given, since they come from second variation, which fails for this crystal.", "The remaining notes are on the crystal's structure and ground state.", "Learned potentials relaxed some other structures of this formula and put them higher, and DFT didn't calculate them, so one may still be lower.", "Without a U, the gap in r²SCAN of a compound with moments on an open d shell can be several times too narrow.", "Spin–orbit coupling takes the ground state's largest spin moment from 0.52 to 0.27 μB."]}, "run_times": {"this_property": ["r²SCAN single point with force-theorem magnetic anisotropy, stopped by an error (18 atoms, 75 k-points, spin-polarised): 20 s on 16 vCPUs (AMD EPYC).", "r²SCAN single point (18 atoms, 75 k-points, spin-polarised): 16 s on 4 vCPUs (AMD EPYC).", "pymatgen, Ewald sums of magnetic dipoles: 1 s on 4 vCPUs (AMD EPYC).", "r²SCAN+SOC single point, 4 runs (18 atoms): from 57 s (75 k-points) to 3.2 min (240 k-points) on 16 vCPUs (AMD EPYC), summing to 7.0 min.", "Together these used 2.0 vCPU-hours."]}}